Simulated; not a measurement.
{"formula": "IrTeSe4", "space_group": "C2/m", "property": "optical response and colour of a metal", "method": {"name": "r²SCAN+rVV10", "program": "dft", "known_error": "In our tests on 21 metals, its reflectance near 633 nm missed the measured one by 4 percentage points in the median, but by 19 to 28 in copper, TiN and AuAl₂, and in an earlier test by 38 in VN."}, "notes": ["The spectrum is that of independent particles, without local fields or spin–orbit coupling. The free electrons' damping isn't calculated, but taken as 0.1 eV. The transitions between bands are smeared by 0.1 eV, and their lifetimes, which would smooth peaks and dips, are left out.", "A reflectance is a flat surface's at normal incidence, and the colour is that of its mirror reflection in daylight. They and ε are means over polarisations. The film is free-standing and has that mean ε, and the sunlight is AM1.5G. The sphere is far smaller than the wavelength, and a value for a range is a mean over photon energy.", "Local fields would change ε most for light polarised perpendicular to its layers.", "The lowest plasmon is taken as the first energy at which ε₁ rises through zero with an ε₂ under 2, or under 5 if that zero is sharp. The strongest peak of energy loss can lie far higher. Over 8 eV ε₁ often grazes zero, so the plasmon can be many eV wide, and another zero could have counted. Its energy hasn't been tested against measurement."], "structure": {"cell": {"a": 12.429, "b": 3.784, "c": 6.773, "beta": 119.91}, "sites": [["Ir", "2a", 0, 0, 0], ["Te", "2d", 0, 0.5, 0.5], ["Se", "4i", 0.1395, 0, 0.8334], ["Se", "4i", 0.3753, 0, 0.7413]], "relaxed_in": "r²SCAN+rVV10", "starting_structure": "a calculated one from the Alexandria database"}, "values": {"unscreened_plasma_energy_of_free_electrons_eV": 3.32, "least_unscreened_plasma_energy_over_polarisations_eV": 3.03, "polarisation_of_plasmon_and_onset": "in the direction in which the crystal conducts best", "lowest_plasmon_eV": 20.15, "interband_onset_eV": null, "reflectance_percent": {"450 nm": 51, "550 nm": 53, "633 nm": 53, "650 nm": 53}, "permittivity_at_633_nm": {"ε1": 7.6, "ε2": 25}, "interband_ε2": {"0.5 eV": 6.4, "0.75 eV": 12, "1 eV": 18, "1.25 eV": 20, "1.5 eV": 24, "2 eV": 24, "3 eV": 16, "5 eV": 7.1}, "colour_CIELAB": {"L*": 78, "a*": 0, "b*": 2, "C*": 2}, "sunlight_absorbed_by_an_opaque_piece_percent": 49, "daylight_through_a_10_nm_film_percent": 20, "width_of_hyperbolic_range_eV": 0.0, "absorption_of_a_small_sphere_in_water_um2_per_um3": {"400 to 700 nm": 12, "700 to 1350 nm": 4.0}, "mean_interband_ε2_from_800_to_2500_nm": 17}, "ground_state": {"method": "r²SCAN+rVV10", "program": "dft", "energy_above_hull_meV_per_atom": 56, "magnetic_order": "none"}, "notes_on_the_results": {"notes": ["The free electrons' plasma energy is 3.32 eV (3.8 at 19° from c, 3.1 at 49° from a and 3.0 along b). The plasmon is given for light polarised in the direction in which the crystal conducts best. That polarisation's ε₁ first rises through zero at 0.70 eV, but with an ε₂ of 21 that is too damped to count as a plasmon. The lowest zero that is sharp, or has little loss, is the plasmon at 20.15 eV.", "Up to 8 eV, the mean ε₂ of the transitions between bands has a local peak of 25 at 1.8 eV. For light polarised in the direction in which the crystal conducts best, the ε₂ of the transitions between bands is already over 1 at 0.3 eV, the lowest energy that is looked at, so no onset is given. A clear window, in which it stays under 1 just above the plasmon, is looked for only where the plasmon lies under 5 eV.", "At 633 nm, by axis, ε is 0.34 + 30i at 57° from c, 9.8 + 23i along b and 13 + 21i at 27° from a. Depending on the polarisation, the reflectance runs from 48 to 60%, a contrast of 12 points.", "The absorption of a small sphere of it in water has no strong, clear peak between 0.5 and 5 eV, but rises to 77 μm² per μm³ by 5 eV. The sphere's plasmon needs ε₁ near −3.5 and a small ε₂.", "From 1.98 eV to 3.98 eV, ε₁ is negative for one polarisation and positive for another, and that is the widest of several such stretches. But to count as hyperbolic it has to be larger in size than ε₂ in both, and no such range is 0.05 eV wide. Within that stretch it comes nearest at 3.32 eV, where ε is −4.2 + 12i perpendicular to the ab plane and 5.4 + 15i along a."]}, "run_times": {"this_property": ["r²SCAN+rVV10 single point with independent-particle optics (6 atoms, 480 k-points, 240-point k-mesh for the optics, 94 bands, k·p interpolation between the k-points): 68 s on 4 vCPUs (AMD EPYC)."]}}